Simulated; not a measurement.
{"formula": "Zn2InSbO6", "space_group": "R3", "property": "Bader charges", "method": {"name": "r²SCAN, with Bader's analysis of the density", "program": "our DFT code", "known_error": "In our tests on over 100 crystals, our DFT code's and VASP's mean charges of an element differed by 0.01 e in the median, and by about 0.3 e at most, in perchlorates, where our DFT code's match a calculation with all the electrons."}, "notes": ["A Bader charge is not an oxidation state: in a salt it's usually smaller, and in an alloy it also counts how the atoms share the space.", "Our own script averages the atoms' charges, and gives any maximum of the density on a bond between two like atoms of a non-metal or metalloid to those atoms.", "The values leave out spin–orbit coupling.", "The remaining notes are on the crystal's structure and ground state.", "The gap of an oxide of Zn, Cd, In or tetravalent Sn in r²SCAN is often half the real one."], "values": {"mean_charges_e": {"Zn": 1.35, "In": 2.02, "Sb": 3.05, "O": -1.3}, "mean_basin_volumes_Å3": {"Zn": 9.4, "In": 11.5, "Sb": 9.1, "O": 12.3}}, "structure": {"cell": {"a": 5.281, "c": 14.074}, "sites": [["Zn", "3a", 0, 0, 0], ["Zn", "3a", 0, 0, 0.4951], ["In", "3a", 0, 0, 0.218], ["Sb", "3a", 0, 0, 0.7113], ["O", "9b", 0.0022, 0.7089, 0.6197], ["O", "9b", 0.0271, 0.339, 0.7808]], "relaxed_in": "r²SCAN", "starting_structure": "a calculated one, made by putting other elements into a structure from the Materials Project or the Crystallography Open Database and relaxing it with the learned potential PET-OMat"}, "ground_state": {"method": "r²SCAN", "program": "our DFT code", "energy_above_hull_meV_per_atom": 13, "magnetic_order": "none"}, "run_times": {"this_property": ["Our DFT code, r²SCAN single point with Bader charges (10 atoms, 7×7×7 k-mesh): 18 s on 4 vCPUs (AMD EPYC)."]}}